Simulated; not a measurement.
{"formula": "GaVMo3S8", "space_group": "R3m", "property": "magnetocrystalline anisotropy and orbital moments", "method": {"name": "r²SCAN with spin–orbit coupling, by second variation with a local stand-in for r²SCAN's exchange–correlation kernel in the spins' response", "program": "dft", "known_error": "Our tests hardly cover such a crystal, and so don't give its error."}, "notes": ["Orbital moments are means over a site's atoms, within atomic spheres, in second variation, and positive where parallel to the atom's spin.", "With 4d and 5d ions we have set three insulators against measurements, whose sizes are uncertain by a factor of two or three. For SrRu₂O₆ and NaOsO₃ r²SCAN gave the measured easy axis, but a smaller size, by up to about five times, or fifteen with canting left out. For (NH₄)₂ReF₆, with rubidium standing in for its ammonium, it gave about twice the size that a powder's susceptibility suggests, and the other sign.", "The finest k-mesh has 512 points, with 133 empty bands and a smearing of 0.05 eV.", "The anisotropy is for 0 K, and includes the dipolar energy. We haven't tested the orbital moments against measurements.", "An element's sites are numbered as they come in the structure.", "The remaining notes are on the crystal's structure and ground state.", "r²SCAN can choose the wrong magnetic order, or give one to a crystal that really has none."], "caution": "Some of these results are doubtful; see the notes after them.", "values": {"anisotropy_constant_MJ_per_m3": -1.27, "anisotropy_energy_meV_per_magnetic_atom": -1.8, "easy_plane_at_right_angles_to": "c", "direction_is_clear_of_the_known_error": null, "spin_magnetisation_T": 0.1, "orbital_moments_μB": {"spins along c": {"V": -0.017, "Mo": 0.001}, "spins along a": {"V": 0.003, "Mo": 0.005}}}, "structure": {"cell": {"a": 6.852, "c": 17.199}, "sites": [["Ga", "3a", 0, 0, 0], ["V", "3a", 0, 0, 0.3902], ["Mo", "9b", 0.1999, 0.8001, 0.2001], ["S", "3a", 0, 0, 0.1337], ["S", "3a", 0, 0, 0.6328], ["S", "9b", 0.1731, 0.8269, 0.4506], ["S", "9b", 0.1797, 0.8203, 0.9525]], "relaxed_in": "r²SCAN", "starting_structure": "a calculated one from the Alexandria database"}, "ground_state": {"method": "r²SCAN", "program": "dft", "energy_above_hull_meV_per_atom": 24, "magnetic_order": "ferromagnetic"}, "notes_on_the_results": {"notes": ["These values may be far off, even in sign, since it is an insulator whose V has 0 of one spin's d orbitals, and none of the other's, over 80% full.", "Spin–orbit coupling is added to the collinear state by second variation. In r²SCAN the spin moments within atomic spheres are V 1.16, Mo 0.18, S3 −0.03 μB. Without spin–orbit coupling, and on a rough k-mesh, the gap is about 0.4 eV.", "The spins come out lying in the plane at right angles to c. Along c they cost 1.84 meV per magnetic atom more, so K = −1.27 MJ/m³, to within about 0.01 from the k-points and their smearing.", "In meV per magnetic atom, the energy along a less that along c is made of −1.85 from spin–orbit coupling in second variation and +0.00 from the dipolar fields of every atom's moment, an anion's too (without a sample's shape). Half the change in each element's spin–orbit energy is Ga −0.01, V −0.28, Mo −1.51, S −0.10. That splits what two elements cause together equally between them, and would add up to the first part if second order were exact.", "The anisotropy field 2|K|/M would be 31.9 T, but no field, magnetic hardness or energy product is given as a value where μ₀M is under 0.2 T.", "The DFT code's own check of how the spins respond is poor here, so second variation may be far off a self-consistent result.", "The remaining notes are on the crystal's structure and ground state.", "Without a U, the gap in r²SCAN of a compound with moments on an open d shell can be several times too narrow."]}, "run_times": {"this_property": ["r²SCAN single point with force-theorem magnetic anisotropy (13 atoms, 4×4×4 k-mesh, spin-polarised): 97 s on 4 vCPUs (AMD EPYC).", "r²SCAN single point with force-theorem magnetic anisotropy (13 atoms, 4×4×4 k-mesh, 8×8×8 k-mesh for the non-self-consistent bands, spin-polarised): 94 s on 16 vCPUs (AMD EPYC).", "pymatgen, Ewald sums of magnetic dipoles: 1 s on 4 vCPUs (AMD EPYC).", "Together these used 32 vCPU-minutes."]}}